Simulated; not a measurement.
{"material": "amorphous Zn₃₆Sn₃₁In₂₀W₁₃ oxide", "nominal_atomic_percent": {"In": 7.49, "O": 62.55, "Sn": 11.61, "W": 4.87, "Zn": 13.48}, "how_its_cells_were_made": "The learned potential PET-MAD-S 1.6 cooled 6 melts of about 102 atoms (starting temperature 3300 to 3900 K) at 72 to 85 K/ps, with its pressure corrected to DFT's, to 45% of their starting temperature, and then to 300 K in a few ps. VASP, in r²SCAN+rVV10 without spin, then relaxed each glass's atoms and volume at 0 K. Springs kept the hot anions from pairing. So fast a quench leaves more disorder than a real glass has, and the composition may really crystallise or unmix.", "cells": 6, "density": {"method": "The volume that VASP's r²SCAN+rVV10 gave after the learned potential's quench.", "known_error": "It was 4% from the measured density (root mean square) in 45 oxide glasses and dense films.", "g_per_cm3": 6.53}, "thermal_conductivity": {"method": "Calculated by the harmonic theory of Allen and Feldman, in r²SCAN+rVV10 without spin, by our plane-wave PAW DFT code. That relaxed each cell's atoms again at its volume, to 0.003 eV/Å, and found its force constants by perturbation theory, at 500 eV and Γ. They were interpolated to 4×4×4 wavevectors, with the long-ranged forces of the Born charges. A mode's diffusivity sums its couplings to the others by the heat flux, and we gave that sum's delta function a Gaussian's standard deviation of 0.95 to 1 meV, which is four spacings of the lower half of the modes. The modes have Bose–Einstein statistics, and the structure is frozen at every temperature. Anharmonicity, the long free paths of sound waves, any electrons' heat and a film's interfaces are left out.", "known_error": "It usually reads low, and it failed its check on films. For about 55 bulk oxide glasses at room temperature, it gave a median 0.8 of the measured value, and 0.65 to 1.1 for eight in ten. About a quarter of those were measured as diffusivities, which we multiplied by our own heat capacities. For 19 oxide and nitride films the median was 0.8 too, but that range was 0.5 to 1.6, and it predicted the changes between one laboratory's films no better than assuming none. In–Zn and In–Ga–Zn oxides read 0.45 to 0.75, and no oxide of Hf or Zr could be checked. Other temperatures are nearly unchecked, and the cold values can be much lower still, as Si₃N₄'s was at 100 K.", "numerical_tests": "In tests on three to fourteen oxide cells each, other k-points, a higher cutoff or HSE06 moved the value at 300 K by under 2%. Twice the atoms moved Al₂O₃'s by 2%, and SiO₂'s by −1 ± 8%. VASP's force constants, with our own sum, agreed within 3% in two cells.", "cautions": ["Some of these results are doubtful; see the notes after them."], "at_300_k_w_per_m_k": 0.723, "its_standard_error_over_the_cells": 0.02, "by_cell_at_300_k_w_per_m_k": {"1": 0.731, "2": 0.765, "3": 0.65, "4": 0.742, "5": 0.737, "6": 0.715}, "thermal_diffusivity_at_300_k_mm2_per_s": 0.289, "by_temperature_w_per_m_k": {"100 K": 0.41, "150 K": 0.536, "200 K": 0.622, "250 K": 0.682, "300 K": 0.723, "400 K": 0.775, "500 K": 0.803, "600 K": 0.82}, "notes_on_the_results": {"cautions": ["In cell 6, the Bragg reflections are near or over our limit for a glass, so there may be some crystalline order."]}}, "minimum_thermal_conductivity": {"method": "Cahill and Pohl's formula, for comparison, with the speeds of sound from Voigt's averages of VASP's r²SCAN+rVV10 elastic constants. For those a learned potential proposed how the ions follow a strain.", "known_error": "For about 75 oxides and nitrides, the value at 300 K was a median 1.0 times the measured one, and 0.7 to 1.6 for eight in ten. Such cells' Young's moduli average about a fifth under the measured ones, so the speeds are probably a tenth low.", "longitudinal_and_transverse_speeds_km_per_s": [4.81, 2.44], "at_300_k_w_per_m_k": 0.89, "at_high_temperature_w_per_m_k": 0.99}, "thermodynamics": {"method": "Our harmonic sums over the same r²SCAN+rVV10 modes of our DFT code, at constant volume.", "known_error": "They weren't checked against measurements. They leave out anharmonicity, expansion, the glass transition and the configurational entropy.", "heat_capacity_j_per_g_k": {"100 K": 0.174, "150 K": 0.25, "200 K": 0.308, "250 K": 0.351, "300 K": 0.382, "400 K": 0.423, "500 K": 0.446, "600 K": 0.46}, "vibrational_entropy_at_300_k_j_per_k_and_mole_of_atoms": 21.6, "zero_point_energy_mev_per_atom": 65.3}, "vibrations": {"method": "Our sums over the same harmonic r²SCAN+rVV10 modes and Allen–Feldman diffusivities of our DFT code, with the cells pooled. A participation ratio is 1 where all atoms share a mode's energy equally.", "known_error": "They weren't checked against measurements. In four cells of various glasses, VASP's wavenumbers agreed within about 5 cm⁻¹ (root mean square). So small a cell describes the lowest band poorly, and overstates a localised mode's participation ratio.", "columns": ["per cent of the modes", "their mean diffusivity in mm²/s", "per cent of the conductivity at 300 K", "their mean participation ratio at Γ", "per cent of the infrared intensity at Γ, by the Born charges of every cell"], "by_wavenumber_per_cm": {"0 to 100": [11.5, 0.468, 24.0, 0.26, 1.5], "100 to 200": [21.3, 0.357, 32.7, 0.35, 6.6], "200 to 300": [16.4, 0.258, 17.0, 0.38, 11.8], "300 to 400": [12.6, 0.199, 9.0, 0.28, 18.1], "400 to 500": [11.2, 0.201, 7.0, 0.22, 20.2], "500 to 600": [10.6, 0.209, 5.8, 0.19, 16.1], "600 to 700": [8.4, 0.178, 3.2, 0.15, 11.3], "700 to 800": [4.6, 0.133, 1.1, 0.1, 7.1], "800 to 900": [1.9, 0.113, 0.3, 0.06, 5.3], "900 to 1000": [1.4, 0.017, 0.0, 0.03, 2.0], "1000 to 1100": [0.1, 0.003, 0.0, 0.02, 0.1]}}, "dielectric_response": {"method": "Perturbation theory in r²SCAN+rVV10 by our DFT code, on a shifted 2×2×2 mesh, with the ions' part from the harmonic modes at Γ. One soft mode can dominate that part in a cell, so these are medians over every cell.", "known_error": "These weren't themselves checked against measurements. In 356 oxide cells both constants were a median 2% above those of a method in VASP, whose static constant erred by about 25% against measured oxides. That one was 1.6 to 1.8 times too high for five of nine films with much La or Zr, and only 0.4 to 0.6 of the four highest measured constants, those of Nb₂O₅, SrTa₂O₆, LaLuO₃ and a bismuth borate.", "electronic_dielectric_constant": 4.29, "static_dielectric_constant": 15.4, "mean_born_charges_e": {"In": 3.42, "O": -2.11, "Sn": 4.14, "W": 5.74, "Zn": 2.25}}, "run_times": ["r²SCAN+rVV10 relaxation, perturbation theory with a field and Allen–Feldman sums in our DFT code, 6 runs (97 to 104 atoms): 531 to 848 s each on 16 vCPUs (AMD EPYC)."]}